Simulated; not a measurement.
{"formula": "ZrOTe", "space_group": "P4/nmm", "property": "point defect", "of": {"defect": "O on Te's site"}, "method": {"name": "r²SCAN+rVV10 supercell at one k-point, searched from several starting structures in PBEsol, corrected for its size, and set against HSE06's band edges", "program": "VASP 6.6.1, with our DFT code for the band edges and the permittivity, and pydefect 0.10.1 for the correction"}, "notes": ["Charges from +2 to −2 were calculated, in a supercell of 48 atoms whose images lie 10.3 Å apart. There, at one mean-value k-point, away from Γ, VASP relaxed 15 defect structures with PBEsol, and then, with r²SCAN+rVV10, the best at each charge that the defect held. A relaxation stops, often at its first step in the second functional, once it is predicted to gain under 4 meV more in the first or 8 meV in the second, and that gain is counted. One that runs out of steps may have up to 50 meV left. The size correction (after Kumagai and Oba) uses a static permittivity of 11 to 24 by axis.", "O₂ is taken as no richer than at 1000 K and 1 bar, and all else is at 0 K.", "An electron that might trap itself beside it wasn't sought. Only the nearest neighbours are listed, so longer bonds may be left out.", "The remaining notes are on the crystal's structure and ground state.", "With spin–orbit coupling a gap in r²SCAN+rVV10 is usually too narrow, so it needn't be nearer the real one than the gap without."], "caution": "The crystal's structure or ground state is in some doubt; see the notes after the results.", "values": {"host_band_gap_eV": 1.29, "stable_charges": [0], "transition_levels": [], "formation_energy_with_fermi_level_at_valence_band_top_eV": {"0": 1.89}, "formation_energy_with_fermi_level_in_mid_gap_eV": 1.89, "growth_for_these_energies": {"favours_the_defect": "most", "chemical_potentials_from_elements_at_0_K_eV": {"O": -4.27, "Te": -0.15}, "in_equilibrium_with": ["the phases into which the crystal would decompose, in its place", "solid ZrO₂ from the Materials Project", "solid ZrTe₂ from the Materials Project"]}}, "structure": {"origin_choice": 2, "cell": {"a": 3.646, "c": 8.987}, "sites": [["Zr", "2c", 0.25, 0.25, 0.1334], ["O", "2a", 0.75, 0.25, 0], ["Te", "2c", 0.25, 0.25, 0.6818]], "relaxed_in": "r²SCAN+rVV10", "starting_structure": "a calculated one from the Alexandria database"}, "ground_state": {"method": "r²SCAN+rVV10", "program": "our DFT code", "energy_above_hull_meV_per_atom": 21, "magnetic_order": "none"}, "notes_on_the_results": {"notes": ["Aligned by the mean electrostatic potential, HSE06's valence-band top lies 0.21 eV below r²SCAN+rVV10's, and its conduction-band bottom 0.25 eV above r²SCAN+rVV10's, whose gap is 0.84 eV with the supercell's settings. These values leave out spin–orbit coupling, which narrows the ground state's gap by 0.23 eV. Unless it is said below, a deep level stays put while those edges move, so its depth changes by that edge's shift.", "The defect is neutral at every Fermi level, with no level in the gap.", "At a charge of 0, it has 2 Zr at 2.04 Å, 4 O at 2.48 to 3.29 Å and 3 Te at 3.19 to 3.68 Å, where Te had 4 Zr at 3.07 Å, 4 O at 3.39 Å and 4 Te at 3.65 Å (of which 2 Zr are now 3.35 Å away and 1 Te is now 4.16 Å away), and lies 1.1 Å off the site.", "These energies put the crystal 21 meV per atom above its competing phases of other formulas, which is within the functional's error, so it is taken as level with them, which narrows the chemical potentials' range or fixes them.", "The remaining notes are on the crystal's structure and ground state.", "At its size, the gap in r²SCAN+rVV10 is typically 20 to 40% too narrow, by our tests, and can be under half the real one."], "on_the_method": {"known_error": "This sort of defect wasn't checked systematically, but donors' levels deeper than 0.1 eV were 0.4 eV from measured ones on average, and anion vacancies' 0.6 eV; formation energies were 0.5 eV off for Schottky and Frenkel pairs, nearly all in halides, and a like calculation of neutral oxygen vacancies was 0.8 eV off."}}, "run_times": {"this_property": ["Our DFT code, r²SCAN single point, 2 runs (6 atoms): 6 s (100 k-points) and 6 s (294 k-points) on 4 vCPUs (AMD EPYC).", "Our DFT code, r²SCAN single point with band energies, 2 runs (6 atoms, 196 k-points): 7 s (bands at 17 k-points) and 11 s (bands at 123 k-points) on 4 vCPUs (AMD EPYC).", "Our DFT code, HSE06 single point with band energies (6 atoms, 128 k-points, bands at 2 k-points): 37 s on 16 vCPUs (Intel Xeon).", "Our DFT code, r²SCAN single point with band energies (6 atoms, 144 k-points, bands at 4 k-points): 7 s on 4 vCPUs (Intel Xeon).", "Our DFT code, r²SCAN DFPT Γ-point phonons, permittivity and Born charges with their ground state (6 atoms, 196 k-points, 1,176-point k-mesh for the density and further k-points of its own for the field's response): 56 s on 16 vCPUs (Intel Xeon).", "pydefect, finite-size charge corrections, 13 runs: 2 to 3 s each on 4 vCPUs, summing to 29 s.", "Its runs, timed or not, include those on the perfect crystal, and any on an element, but not those behind its hull of competing phases."]}}